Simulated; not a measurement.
{"material": "amorphous BeHfO₃ on InGaAs₂", "family": "amorphous insulators on silicon, germanium and other cubic channels", "design": {"channel": "InGaAs2", "host": "Hf", "guest": "Be", "share": 0.5, "nitrogen": 0}, "what": "one periodic stack of amorphous BeHfO₃ and InGaAs₂(001), with two interfaces", "formula": "Be32Ga24Hf32In24As40O108", "method": "A stack is periodic, with two abrupt interfaces on InGaAs₂(001), and has no native oxide, interlayer, hydrogen or fixed charge. Both of the channel's faces end in Ga and In. The insulator has just enough extra anions to take the electrons of the faces' cut bonds. The channel is an unstrained, ordered cell of eight atoms, and not a random alloy. The insulator was melted and quenched between the faces by the learned potential PET-MAD, with every mass set to 25 u, under restraints that keep the channel whole, its back bonds free of anions, the anions apart and the film unpolarised. Then r²SCAN relaxed it for up to about eight steps at one k-point, with the channel's inner planes held, and lined up the two sides by the potentials at their atoms. The insulator's edges are medians over 6 cells of the glass alone, which PET-MAD quenched and r²SCAN relaxed. They are from PBE0 with 1/ε∞ of exact exchange, in one snapshot of PET-MAD's zero-point and 300 K vibrations. The channel's edges are HSE06's at r²SCAN's lattice, with the valence edge raised as spin–orbit coupling raises r²SCAN's. The code is our DFT code, but for the channel's lattice and spin–orbit shift and the glass's ε∞, which are VASP's.", "check_against_measurements": {"summary": "This method failed its check, against internal photoemission from one group on 12 channels and photoemission from seven groups on silicon. Between channels, a change in the insulator's conduction edge over the channel's valence edge was 0.68 eV off (root mean square), where 0.5 was allowed and predicting no change gives 0.70. A change of insulator was 0.69 eV off for electrons, against 0.64, and 0.87 for holes, against 0.92. Without silica, both were about twice as far off as predicting no change. Against internal photoemission, the conduction edges of insulators other than silica lay 0.5 eV too low on silicon, on average, and 0.5 eV too high on germanium. Barriers for holes were 0.7 eV too high on average, and Al₂O₃'s and HfO₂'s on silicon 0.9 to 2.3 eV too high. Nine of the alloy channels weren't compared, SiGe among them. The channel's gap, which the barrier for electrons subtracts, is unchecked, as are the density, the permittivity and the bonds.", "properties": {}}, "caveats": ["The potential feels no long-range field, and it sets where the ions near the interface end up, and so the interface's dipole. Melting eight pairs again in r²SCAN moved their mean barriers by up to 0.7 eV, and the standard errors leave that out.", "A stack has a gap if r²SCAN gives it over 0.3 eV at its one k-point. The others are averaged in, and the mean is unsound if they are the majority.", "By our own rule, a cell is partly crystallised if its cations' strongest Bragg peak is over half a perfect crystal's. Glassy ones have 0.15 to 0.4 of it, and some lie between.", "The hybrid's gaps of these glasses can miss those of real films by about 2 eV either way. Silica's is 9.9 eV against a measured 8.9 (Afanas'ev and Stesmans, 2000)."], "against_photoemission": "This very pair wasn't compared. In the check's HfO₂ on InGaAs₂, the insulator's conduction edge over the channel's valence edge is within 0.1 eV of one group's measured value, and the barrier for holes is 0.55 eV above what follows from that group's gap of the insulator. This design may miss by another amount.", "this_stack": {"electron_barrier_ev": 3.326, "hole_barrier_ev": 2.699, "r2scan_gap_at_one_k_point_ev": 1.463}, "mean_of_all_stacks": {"electron_barrier_ev": 3.281, "hole_barrier_ev": 2.743, "percent_with_a_gap": 100.0}, "partly_crystallised": false, "strongest_bragg_peak_of_the_cations": 0.142, "mean_atom_of_the_channel_faces": {"bonds_to_insulator_anions": 2.188, "bonds_to_insulator_cations": 0.25, "bonds_along_the_face": 0.0, "share_with_under_four_bonds": 0.062}, "largest_force_left_ev_angstrom": 0.113, "quench_ps": 14.4, "structure_from_learned_potential": {"lattice_angstrom": [[11.782, 0.0, 0.0], [0.0, 11.782, 0.0], [0.0, 0.0, 31.681]], "sites_fractional": [["Ga", 0.9836, 0.9776, 0.4571], ["In", 0.247, 0.2585, 0.4744], ["Ga", 0.0393, 0.5256, 0.4436], ["In", 0.26, 0.7515, 0.4617], ["Ga", 0.4747, 0.9787, 0.4519], ["In", 0.7433, 0.2451, 0.4712], ["Ga", 0.5016, 0.4613, 0.4621], ["In", 0.7543, 0.7462, 0.4746], ["As", 0.1224, 0.3584, 0.414], ["As", 0.3769, 0.1354, 0.4177], ["As", 0.1165, 0.8665, 0.416], ["As", 0.3972, 0.6158, 0.4219], ["As", 0.6193, 0.3549, 0.4144], ["As", 0.8816, 0.1288, 0.4188], ["As", 0.6162, 0.8561, 0.4186], ["As", 0.879, 0.6295, 0.4182], ["Ga", 0.9946, 0.2444, 0.3699], ["In", 0.2506, 0.003, 0.372], ["Ga", 0.9956, 0.7485, 0.37], ["In", 0.2546, 0.5002, 0.372], ["Ga", 0.4949, 0.245, 0.3695], ["In", 0.7476, 0.9978, 0.3735], ["Ga", 0.5, 0.7439, 0.371], ["In", 0.7477, 0.4955, 0.3723], ["As", 0.1151, 0.125, 0.3254], ["As", 0.385, 0.375, 0.3254], ["As", 0.1151, 0.625, 0.3254], ["As", 0.385, 0.875, 0.3254], ["As", 0.6151, 0.125, 0.3254], ["As", 0.885, 0.375, 0.3254], ["As", 0.6151, 0.625, 0.3254], ["As", 0.885, 0.875, 0.3254], ["Ga", 0.0, 0.0, 0.2789], ["In", 0.25, 0.25, 0.2789], ["Ga", 0.0, 0.5, 0.2789], ["In", 0.25, 0.75, 0.2789], ["Ga", 0.5, 0.0, 0.2789], ["In", 0.75, 0.25, 0.2789], ["Ga", 0.5, 0.5, 0.2789], ["In", 0.75, 0.75, 0.2789], ["As", 0.1151, 0.375, 0.2324], ["As", 0.385, 0.125, 0.2324], ["As", 0.1151, 0.875, 0.2324], ["As", 0.385, 0.625, 0.2324], ["As", 0.6151, 0.375, 0.2324], ["As", 0.885, 0.125, 0.2324], ["As", 0.6151, 0.875, 0.2324], ["As", 0.885, 0.625, 0.2324], ["Ga", 0.0, 0.25, 0.1859], ["In", 0.25, 0.0, 0.1859], ["Ga", 0.0, 0.75, 0.1859], ["In", 0.25, 0.5, 0.1859], ["Ga", 0.5, 0.25, 0.1859], ["In", 0.75, 0.0, 0.1859], ["Ga", 0.5, 0.75, 0.1859], ["In", 0.75, 0.5, 0.1859], ["As", 0.1151, 0.125, 0.1395], ["As", 0.385, 0.375, 0.1395], ["As", 0.1151, 0.625, 0.1395], ["As", 0.385, 0.875, 0.1395], ["As", 0.6151, 0.125, 0.1395], ["As", 0.885, 0.375, 0.1395], ["As", 0.6151, 0.625, 0.1395], ["As", 0.885, 0.875, 0.1395], ["Ga", 0.9967, 0.0005, 0.0925], ["In", 0.2539, 0.245, 0.0938], ["Ga", 0.9963, 0.5025, 0.0915], ["In", 0.2528, 0.748, 0.0911], ["Ga", 0.4989, 0.0015, 0.0967], ["In", 0.7474, 0.2593, 0.0893], ["Ga", 0.5042, 0.4984, 0.0936], ["In", 0.7571, 0.7477, 0.0923], ["As", 0.1168, 0.3715, 0.0508], ["As", 0.3942, 0.1222, 0.0485], ["As", 0.1225, 0.8858, 0.0461], ["As", 0.4001, 0.6259, 0.0461], ["As", 0.6151, 0.3948, 0.0407], ["As", 0.8837, 0.1239, 0.0418], ["As", 0.6262, 0.8939, 0.0529], ["As", 0.8826, 0.629, 0.0399], ["Ga", 0.0336, 0.2244, 0.0035], ["In", 0.2606, 0.0087, 0.999], ["Ga", 0.0341, 0.7412, 0.0024], ["In", 0.2721, 0.4783, 0.0078], ["Ga", 0.4873, 0.2629, 0.0012], ["In", 0.7062, 0.0445, 0.9986], ["Ga", 0.5218, 0.7683, 0.0078], ["In", 0.7174, 0.5543, 0.9882], ["Hf", 0.3714, 0.879, 0.7226], ["Be", 0.0829, 0.942, 0.7542], ["O", 0.7566, 0.6277, 0.5265], ["Hf", 0.0073, 0.9041, 0.6152], ["Be", 0.3896, 0.2772, 0.7911], ["Hf", 0.1242, 0.6806, 0.5868], ["Hf", 0.989, 0.1603, 0.6904], ["Be", 0.8852, 0.0992, 0.9002], ["O", 0.3086, 0.1864, 0.901], ["Be", 0.6247, 0.1157, 0.5256], ["Hf", 0.6161, 0.3053, 0.8055], ["Be", 0.513, 0.7699, 0.6428], ["Hf", 0.2122, 0.2851, 0.938], ["O", 0.9344, 0.5436, 0.6517], ["O", 0.0403, 0.5617, 0.8867], ["O", 0.2814, 0.5108, 0.7475], ["Hf", 0.4955, 0.7916, 0.8302], ["O", 0.3659, 0.4627, 0.5738], ["Hf", 0.3532, 0.0792, 0.8571], ["O", 0.597, 0.2436, 0.5185], ["O", 0.5203, 0.94, 0.7957], ["O", 0.1274, 0.3355, 0.8794], ["Be", 0.806, 0.4755, 0.8953], ["Hf", 0.9297, 0.6919, 0.8686], ["Be", 0.0261, 0.4261, 0.8848], ["O", 0.9114, 0.3068, 0.6675], ["Hf", 0.6512, 0.0165, 0.8256], ["O", 0.5754, 0.6468, 0.8099], ["Hf", 0.3533, 0.5185, 0.6301], ["Hf", 0.209, 0.1631, 0.7471], ["O", 0.5114, 0.7678, 0.8965], ["O", 0.7164, 0.4542, 0.6713], ["Be", 0.0004, 0.6467, 0.6724], ["O", 0.6826, 0.5525, 0.6002], ["O", 0.6869, 0.1786, 0.6609], ["Hf", 0.0943, 0.9216, 0.9034], ["Be", 0.133, 0.1141, 0.6085], ["Be", 0.6009, 0.6998, 0.7236], ["Hf", 0.7458, 0.4571, 0.5431], ["O", 0.3475, 0.8908, 0.8573], ["O", 0.0221, 0.2881, 0.951], ["O", 0.147, 0.5884, 0.4795], ["O", 0.2184, 0.1006, 0.5077], ["O", 0.4966, 0.7505, 0.545], ["O", 0.6543, 0.8582, 0.8529], ["O", 0.5014, 0.5955, 0.7309], ["Be", 0.8492, 0.4179, 0.7724], ["O", 0.5256, 0.0702, 0.8725], ["Hf", 0.4205, 0.5631, 0.7853], ["Hf", 0.1472, 0.6149, 0.9333], ["Hf", 0.0468, 0.3521, 0.5691], ["Hf", 0.776, 0.6247, 0.6687], ["O", 0.4686, 0.8782, 0.6685], ["O", 0.9069, 0.0723, 0.7906], ["Hf", 0.6743, 0.8197, 0.9162], ["Be", 0.1784, 0.7107, 0.6738], ["O", 0.9706, 0.8731, 0.7582], ["O", 0.0218, 0.0717, 0.6403], ["O", 0.3438, 0.2865, 0.7411], ["Be", 0.8698, 0.9543, 0.7736], ["Hf", 0.9706, 0.6974, 0.755], ["Hf", 0.6638, 0.705, 0.5742], ["O", 0.9657, 0.0068, 0.9181], ["O", 0.1316, 0.6666, 0.7828], ["Hf", 0.8381, 0.9661, 0.5334], ["Hf", 0.5779, 0.1944, 0.6129], ["O", 0.0734, 0.1819, 0.5677], ["O", 0.7352, 0.4773, 0.9342], ["O", 0.2081, 0.4578, 0.9449], ["O", 0.3489, 0.0549, 0.7297], ["O", 0.5744, 0.4775, 0.5156], ["O", 0.2266, 0.1938, 0.6294], ["O", 0.6772, 0.975, 0.9395], ["Be", 0.0996, 0.099, 0.531], ["Be", 0.1505, 0.4993, 0.5159], ["Hf", 0.4743, 0.3542, 0.5437], ["O", 0.4226, 0.2271, 0.5833], ["Hf", 0.2279, 0.7815, 0.814], ["O", 0.4945, 0.185, 0.7904], ["Be", 0.1854, 0.3066, 0.6559], ["O", 0.7098, 0.9403, 0.6679], ["Hf", 0.7448, 0.6058, 0.7983], ["Be", 0.3529, 0.1989, 0.6244], ["Be", 0.7188, 0.0597, 0.6892], ["O", 0.8716, 0.8799, 0.4787], ["O", 0.2651, 0.7672, 0.5675], ["O", 0.0872, 0.0518, 0.7271], ["O", 0.0934, 0.2318, 0.7851], ["O", 0.808, 0.5717, 0.8599], ["O", 0.3443, 0.9111, 0.4784], ["O", 0.2846, 0.3985, 0.6699], ["O", 0.6002, 0.845, 0.6068], ["Hf", 0.1065, 0.1961, 0.8438], ["O", 0.0992, 0.6312, 0.7079], ["O", 0.7266, 0.4358, 0.7942], ["Be", 0.854, 0.1253, 0.8314], ["O", 0.9482, 0.172, 0.862], ["O", 0.1689, 0.0404, 0.862], ["Be", 0.6261, 0.456, 0.6292], ["O", 0.0872, 0.7965, 0.8579], ["O", 0.6286, 0.2821, 0.868], ["O", 0.9029, 0.712, 0.6973], ["O", 0.8276, 0.1192, 0.714], ["O", 0.9047, 0.3885, 0.8922], ["O", 0.5963, 0.0352, 0.7204], ["O", 0.2536, 0.8004, 0.6942], ["Be", 0.3061, 0.0019, 0.5126], ["O", 0.1362, 0.6206, 0.9961], ["O", 0.0622, 0.7573, 0.6439], ["O", 0.0001, 0.0257, 0.5138], ["O", 0.8868, 0.3943, 0.5718], ["O", 0.6101, 0.0652, 0.5755], ["Be", 0.5361, 0.568, 0.6858], ["O", 0.0511, 0.7672, 0.9421], ["O", 0.7022, 0.8503, 0.533], ["O", 0.2874, 0.6887, 0.9205], ["O", 0.8469, 0.9464, 0.5971], ["O", 0.3889, 0.3651, 0.4883], ["O", 0.5455, 0.0207, 0.5018], ["O", 0.6014, 0.6788, 0.6706], ["O", 0.2918, 0.1862, 0.8128], ["O", 0.8066, 0.3968, 0.4912], ["O", 0.4222, 0.8596, 0.9786], ["O", 0.5069, 0.4778, 0.6535], ["Hf", 0.4889, 0.168, 0.7226], ["O", 0.7309, 0.1715, 0.8011], ["Hf", 0.7554, 0.3044, 0.6975], ["O", 0.3519, 0.6565, 0.8334], ["O", 0.1332, 0.2541, 0.7004], ["O", 0.2167, 0.6222, 0.6367], ["Be", 0.3947, 0.7234, 0.5745], ["O", 0.6198, 0.3532, 0.5932], ["O", 0.4331, 0.6799, 0.6177], ["O", 0.7806, 0.7456, 0.6212], ["O", 0.7586, 0.1005, 0.5142], ["O", 0.4533, 0.182, 0.6585], ["O", 0.8306, 0.7694, 0.9076], ["O", 0.3599, 0.9655, 0.5574], ["O", 0.4558, 0.4002, 0.8028], ["Hf", 0.5271, 0.9216, 0.5533], ["Be", 0.1787, 0.593, 0.7444], ["O", 0.1461, 0.3675, 0.515], ["O", 0.3575, 0.3257, 0.9774], ["O", 0.019, 0.8014, 0.5658], ["O", 0.0868, 0.3753, 0.6288], ["O", 0.8749, 0.7259, 0.8097], ["Be", 0.3004, 0.4005, 0.7183], ["O", 0.3784, 0.7746, 0.7747], ["O", 0.1712, 0.1608, 0.9821], ["Be", 0.9707, 0.4163, 0.6496], ["O", 0.2394, 0.9422, 0.9375], ["Be", 0.8324, 0.1635, 0.7641], ["O", 0.9028, 0.5371, 0.7686], ["Be", 0.2572, 0.9029, 0.5768], ["Be", 0.7377, 0.8789, 0.6264], ["Hf", 0.3679, 0.8273, 0.9213], ["O", 0.1568, 0.9738, 0.5935], ["Be", 0.9086, 0.2908, 0.9245], ["O", 0.1003, 0.5326, 0.5593], ["Be", 0.5894, 0.912, 0.6887], ["O", 0.8566, 0.3012, 0.7512], ["O", 0.5719, 0.8268, 0.7304], ["Hf", 0.6565, 0.1616, 0.9092], ["O", 0.636, 0.7169, 0.9706], ["O", 0.6114, 0.2893, 0.734], ["Be", 0.617, 0.9267, 0.7556], ["O", 0.7374, 0.9389, 0.7771], ["O", 0.8178, 0.1932, 0.9297], ["O", 0.7219, 0.6478, 0.736], ["O", 0.5914, 0.1765, 0.9693], ["O", 0.1961, 0.9098, 0.7761], ["O", 0.7716, 0.0642, 0.8691]]}, "structure_after_r2scan": {"lattice_angstrom": [[11.782, 0.0, 0.0], [0.0, 11.782, 0.0], [0.0, 0.0, 31.681]], "sites_fractional": [["Ga", 0.9835, 0.9804, 0.4587], ["In", 0.2463, 0.2604, 0.4756], ["Ga", 0.0384, 0.5253, 0.4455], ["In", 0.2588, 0.7526, 0.4631], ["Ga", 0.4738, 0.9792, 0.4529], ["In", 0.7405, 0.2464, 0.472], ["Ga", 0.5005, 0.4637, 0.4632], ["In", 0.7562, 0.7489, 0.4758], ["As", 0.1203, 0.3583, 0.415], ["As", 0.3773, 0.1371, 0.4187], ["As", 0.1156, 0.8677, 0.4172], ["As", 0.3967, 0.618, 0.4226], ["As", 0.6178, 0.3566, 0.4151], ["As", 0.8816, 0.1309, 0.4196], ["As", 0.6156, 0.8563, 0.4199], ["As", 0.88, 0.6316, 0.4189], ["Ga", 0.9942, 0.2446, 0.37], ["In", 0.2508, 0.0034, 0.3729], ["Ga", 0.9967, 0.7494, 0.3706], ["In", 0.2544, 0.4997, 0.373], ["Ga", 0.4953, 0.2456, 0.3699], ["In", 0.7476, 0.9978, 0.3745], ["Ga", 0.5007, 0.7453, 0.3714], ["In", 0.7487, 0.4962, 0.3732], ["As", 0.1151, 0.125, 0.3254], ["As", 0.385, 0.375, 0.3254], ["As", 0.1151, 0.625, 0.3254], ["As", 0.385, 0.875, 0.3254], ["As", 0.6151, 0.125, 0.3254], ["As", 0.885, 0.375, 0.3254], ["As", 0.6151, 0.625, 0.3254], ["As", 0.885, 0.875, 0.3254], ["Ga", 0.0, 0.0, 0.2789], ["In", 0.25, 0.25, 0.2789], ["Ga", 0.0, 0.5, 0.2789], ["In", 0.25, 0.75, 0.2789], ["Ga", 0.5, 0.0, 0.2789], ["In", 0.75, 0.25, 0.2789], ["Ga", 0.5, 0.5, 0.2789], ["In", 0.75, 0.75, 0.2789], ["As", 0.1151, 0.375, 0.2324], ["As", 0.385, 0.125, 0.2324], ["As", 0.1151, 0.875, 0.2324], ["As", 0.385, 0.625, 0.2324], ["As", 0.6151, 0.375, 0.2324], ["As", 0.885, 0.125, 0.2324], ["As", 0.6151, 0.875, 0.2324], ["As", 0.885, 0.625, 0.2324], ["Ga", 0.0, 0.25, 0.1859], ["In", 0.25, 0.0, 0.1859], ["Ga", 0.0, 0.75, 0.1859], ["In", 0.25, 0.5, 0.1859], ["Ga", 0.5, 0.25, 0.1859], ["In", 0.75, 0.0, 0.1859], ["Ga", 0.5, 0.75, 0.1859], ["In", 0.75, 0.5, 0.1859], ["As", 0.1151, 0.125, 0.1395], ["As", 0.385, 0.375, 0.1395], ["As", 0.1151, 0.625, 0.1395], ["As", 0.385, 0.875, 0.1395], ["As", 0.6151, 0.125, 0.1395], ["As", 0.885, 0.375, 0.1395], ["As", 0.6151, 0.625, 0.1395], ["As", 0.885, 0.875, 0.1395], ["Ga", 0.995, 0.0016, 0.0931], ["In", 0.2513, 0.2471, 0.0939], ["Ga", 0.9942, 0.5041, 0.0917], ["In", 0.2502, 0.75, 0.0912], ["Ga", 0.4989, 0.0016, 0.0964], ["In", 0.7453, 0.2606, 0.0899], ["Ga", 0.5024, 0.5002, 0.0936], ["In", 0.7555, 0.7487, 0.0923], ["As", 0.1122, 0.3725, 0.0512], ["As", 0.3915, 0.1227, 0.0493], ["As", 0.1187, 0.8877, 0.0465], ["As", 0.3977, 0.6287, 0.0465], ["As", 0.613, 0.3952, 0.0414], ["As", 0.8797, 0.1238, 0.0433], ["As", 0.6273, 0.8964, 0.0526], ["As", 0.8784, 0.6275, 0.0401], ["Ga", 0.0288, 0.2238, 0.0051], ["In", 0.2586, 0.0086, 0.9998], ["Ga", 0.0275, 0.7431, 0.0038], ["In", 0.2673, 0.4817, 0.0093], ["Ga", 0.4803, 0.266, 0.003], ["In", 0.7036, 0.0515, 0.9986], ["Ga", 0.5186, 0.7722, 0.0085], ["In", 0.71, 0.5559, 0.9888], ["Hf", 0.3744, 0.8812, 0.7247], ["Be", 0.0791, 0.9458, 0.7578], ["O", 0.7588, 0.6298, 0.5278], ["Hf", 0.0079, 0.9068, 0.6167], ["Be", 0.3896, 0.2755, 0.7933], ["Hf", 0.1249, 0.6835, 0.5892], ["Hf", 0.9892, 0.1629, 0.6925], ["Be", 0.8733, 0.0986, 0.902], ["O", 0.3002, 0.1867, 0.9047], ["Be", 0.6212, 0.1173, 0.5268], ["Hf", 0.6132, 0.3113, 0.807], ["Be", 0.5145, 0.7719, 0.6447], ["Hf", 0.2044, 0.2866, 0.9408], ["O", 0.9362, 0.546, 0.6542], ["O", 0.0324, 0.5623, 0.8899], ["O", 0.2796, 0.5126, 0.7495], ["Hf", 0.4917, 0.7939, 0.8317], ["O", 0.3653, 0.468, 0.5754], ["Hf", 0.3412, 0.0795, 0.8607], ["O", 0.5931, 0.2451, 0.5196], ["O", 0.5145, 0.9413, 0.7954], ["O", 0.1188, 0.3365, 0.8816], ["Be", 0.7971, 0.4763, 0.8971], ["Hf", 0.9241, 0.693, 0.8708], ["Be", 0.0185, 0.4274, 0.8882], ["O", 0.9116, 0.3095, 0.6695], ["Hf", 0.6379, 0.0272, 0.8261], ["O", 0.5731, 0.6507, 0.8112], ["Hf", 0.3539, 0.5215, 0.6321], ["Hf", 0.2083, 0.1637, 0.7499], ["O", 0.5058, 0.7686, 0.898], ["O", 0.7161, 0.4574, 0.673], ["Be", 0.0014, 0.6497, 0.675], ["O", 0.6834, 0.5547, 0.6014], ["O", 0.6864, 0.1812, 0.6623], ["Hf", 0.0853, 0.9221, 0.9056], ["Be", 0.1338, 0.1171, 0.6104], ["Be", 0.6006, 0.7006, 0.7251], ["Hf", 0.7464, 0.4593, 0.5441], ["O", 0.3408, 0.8907, 0.859], ["O", 0.0151, 0.2844, 0.9523], ["O", 0.1469, 0.5895, 0.4804], ["O", 0.2188, 0.1021, 0.5091], ["O", 0.4973, 0.7512, 0.5471], ["O", 0.6437, 0.8678, 0.8546], ["O", 0.5018, 0.5959, 0.7322], ["Be", 0.8479, 0.4217, 0.7743], ["O", 0.5147, 0.0743, 0.8745], ["Hf", 0.4182, 0.5657, 0.7869], ["Hf", 0.1413, 0.6165, 0.9358], ["Hf", 0.0489, 0.3556, 0.5708], ["Hf", 0.7778, 0.6278, 0.6708], ["O", 0.4704, 0.8808, 0.67], ["O", 0.9048, 0.0774, 0.7935], ["Hf", 0.6674, 0.8238, 0.9172], ["Be", 0.1796, 0.7139, 0.6762], ["O", 0.9663, 0.8773, 0.7612], ["O", 0.0221, 0.0747, 0.6424], ["O", 0.3435, 0.2872, 0.7434], ["Be", 0.8659, 0.9593, 0.7767], ["Hf", 0.9696, 0.7011, 0.7576], ["Hf", 0.6666, 0.7072, 0.5759], ["O", 0.9551, 0.0063, 0.9192], ["O", 0.1294, 0.6673, 0.785], ["Hf", 0.8368, 0.9703, 0.5346], ["Hf", 0.5778, 0.1976, 0.6141], ["O", 0.0756, 0.185, 0.5696], ["O", 0.7195, 0.4795, 0.9343], ["O", 0.1979, 0.4595, 0.9472], ["O", 0.3484, 0.0564, 0.7316], ["O", 0.5748, 0.4798, 0.5164], ["O", 0.2274, 0.1963, 0.6315], ["O", 0.6681, 0.9781, 0.9408], ["Be", 0.1008, 0.1015, 0.533], ["Be", 0.1519, 0.5017, 0.5174], ["Hf", 0.4732, 0.3581, 0.5448], ["O", 0.4222, 0.2325, 0.5851], ["Hf", 0.2247, 0.7827, 0.8164], ["O", 0.4975, 0.1852, 0.7919], ["Be", 0.1862, 0.309, 0.6583], ["O", 0.7112, 0.9429, 0.6698], ["Hf", 0.7421, 0.6086, 0.8002], ["Be", 0.3537, 0.2023, 0.6263], ["Be", 0.7176, 0.0629, 0.6912], ["O", 0.8723, 0.8827, 0.4802], ["O", 0.2658, 0.7697, 0.5697], ["O", 0.0842, 0.0544, 0.73], ["O", 0.0923, 0.2333, 0.7876], ["O", 0.8033, 0.5726, 0.8618], ["O", 0.3431, 0.9124, 0.4792], ["O", 0.2859, 0.4006, 0.6722], ["O", 0.6027, 0.8476, 0.6083], ["Hf", 0.0938, 0.1973, 0.8462], ["O", 0.1001, 0.6351, 0.7098], ["O", 0.7248, 0.4391, 0.7953], ["Be", 0.8438, 0.1296, 0.8334], ["O", 0.9362, 0.1774, 0.865], ["O", 0.1576, 0.0429, 0.8639], ["Be", 0.6279, 0.4586, 0.6303], ["O", 0.0827, 0.7971, 0.86], ["O", 0.6231, 0.2835, 0.8691], ["O", 0.9037, 0.7147, 0.6997], ["O", 0.8262, 0.1229, 0.7161], ["O", 0.8965, 0.3901, 0.8957], ["O", 0.5951, 0.0369, 0.7217], ["O", 0.2561, 0.802, 0.6968], ["Be", 0.3069, 0.0037, 0.5138], ["O", 0.1308, 0.6239, 0.9985], ["O", 0.0625, 0.7613, 0.6462], ["O", 0.9989, 0.0312, 0.5152], ["O", 0.8893, 0.3984, 0.5725], ["O", 0.6079, 0.068, 0.5767], ["Be", 0.5395, 0.5672, 0.6874], ["O", 0.0441, 0.7694, 0.9438], ["O", 0.7024, 0.8521, 0.5339], ["O", 0.2836, 0.6859, 0.9229], ["O", 0.8471, 0.949, 0.5982], ["O", 0.3882, 0.3682, 0.4893], ["O", 0.5435, 0.0219, 0.5029], ["O", 0.6024, 0.6803, 0.6722], ["O", 0.2931, 0.186, 0.8152], ["O", 0.8054, 0.3971, 0.4922], ["O", 0.4162, 0.8619, 0.9798], ["O", 0.5081, 0.4795, 0.6543], ["Hf", 0.4879, 0.1704, 0.7239], ["O", 0.729, 0.1775, 0.8024], ["Hf", 0.7549, 0.3067, 0.6991], ["O", 0.3496, 0.6581, 0.8351], ["O", 0.134, 0.2554, 0.7026], ["O", 0.2176, 0.6257, 0.6389], ["Be", 0.3948, 0.7248, 0.5765], ["O", 0.6215, 0.3556, 0.5943], ["O", 0.4335, 0.6832, 0.6199], ["O", 0.7828, 0.7483, 0.6232], ["O", 0.7548, 0.1022, 0.5147], ["O", 0.4536, 0.1842, 0.6599], ["O", 0.8232, 0.7724, 0.9085], ["O", 0.3606, 0.9666, 0.5584], ["O", 0.454, 0.401, 0.8039], ["Hf", 0.5283, 0.922, 0.5544], ["Be", 0.1771, 0.5951, 0.7466], ["O", 0.1465, 0.3701, 0.5161], ["O", 0.3506, 0.3295, 0.9795], ["O", 0.0223, 0.8056, 0.5674], ["O", 0.0878, 0.3775, 0.6309], ["O", 0.871, 0.7282, 0.8119], ["Be", 0.2997, 0.4017, 0.7208], ["O", 0.3753, 0.7737, 0.7761], ["O", 0.1663, 0.16, 0.9844], ["Be", 0.9722, 0.4186, 0.6518], ["O", 0.2335, 0.9433, 0.9378], ["Be", 0.8316, 0.1688, 0.7662], ["O", 0.9018, 0.5406, 0.7707], ["Be", 0.2581, 0.9056, 0.5785], ["Be", 0.7382, 0.8817, 0.6281], ["Hf", 0.3619, 0.8255, 0.9227], ["O", 0.1576, 0.9774, 0.5948], ["Be", 0.9017, 0.2871, 0.9258], ["O", 0.1033, 0.5359, 0.5609], ["Be", 0.5906, 0.9147, 0.6904], ["O", 0.8562, 0.3051, 0.7529], ["O", 0.5727, 0.8276, 0.7319], ["Hf", 0.6462, 0.1636, 0.9108], ["O", 0.6317, 0.7196, 0.9712], ["O", 0.61, 0.292, 0.735], ["Be", 0.6156, 0.9275, 0.7577], ["O", 0.7331, 0.9456, 0.7799], ["O", 0.8088, 0.1908, 0.9329], ["O", 0.7213, 0.6494, 0.7377], ["O", 0.5838, 0.1803, 0.9708], ["O", 0.1921, 0.9127, 0.7794], ["O", 0.7611, 0.0673, 0.87]]}, "definitions": "The barrier for holes is the channel's valence edge less the insulator's, and that for electrons is the insulator's conduction edge less the channel's. By our own rule, the glass's valence edge passes over one filled level for every 20 anions, which in oxides usually puts it 0.2 to 0.7 eV under the highest, and with nitrogen can put it further. Its conduction edge passes over up to as many empty levels that are spread over fewer than ten atoms.", "run_times": ["r²SCAN and HSE06 on the channel's crystal in our DFT code (8 atoms): 279 s on 16 vCPUs (AMD EPYC).", "melt, quench and vibrations of the glass with PET-MAD, 6 runs (115 atoms): 3,082 to 3,896 s each on 4 vCPUs (AMD EPYC).", "r²SCAN relaxation of the glass in our DFT code, 6 runs (115 atoms): 161 to 520 s each on 16 vCPUs (AMD EPYC, Intel Xeon).", "levels of the glass in our DFT code, once with HSE06 and twice with dielectric-dependent PBE0, 6 runs (115 atoms): 367 to 739 s each on 16 vCPUs (AMD EPYC, Intel Xeon).", "melt and quench of the insulator on the channel with PET-MAD, 10 runs (260 atoms): 1,056 to 2,362 s each on 16 vCPUs (AMD EPYC).", "r²SCAN relaxation of the stack in our DFT code, 10 runs (260 atoms): 331 to 962 s each on 16 vCPUs (AMD EPYC, Intel Xeon)."]}